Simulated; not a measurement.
{"formula": "YWO4", "space_group": "C2", "property": "phonon spectrum", "method": {"name": "harmonic phonons by finite displacements in r²SCAN+U", "program": "The DFT code for the forces and phonopy 4.13 for the interpolation, with our own scripts for the force constants and sums", "known_error": "In our tests of r²SCAN on magnetic insulators, mostly with a U, the highest optical frequency at Γ, without any longitudinal shift, was typically 1% from the measured one and at worst 35% (17 crystals), and the entropy, which lacks the spins' part, up to 22% too low (4)."}, "notes": ["The force constants are from frozen waves at 6 distinct wavevectors, on a superlattice that is at least 10 Å across.", "The LO–TO splitting is from Born charges and ε∞ found by perturbation theory with PBEsol+U, on the crystal as relaxed in PBEsol+U, with a U of 6.2 eV on W, so the longitudinal modes and the highest frequency are less sure than the rest.", "The optical frequencies at Γ are without the shift of the longitudinal modes.", "The sums over the modes are given whether or not the crystal survives to each temperature, and leave out anharmonicity, thermal expansion and the spins' part.", "An instability between the calculated wavevectors could be missed, as could a weak one to a uniform strain.", "The Debye temperature is that of a Debye spectrum with the same mean frequency, and can lie far from the usual one, which rests on the sound waves.", "The dispersion's lines are in the reciprocal axes of the conventional cell, and run from Γ up to the wave that doubles the primitive cell. A point with * is interpolated, which is least sure for the lowest branches, and can make a real mode imaginary. At ζ = 0 the longitudinal modes have their shift for that direction.", "Wavevectors q are in the reciprocal axes of the conventional cell. After ≡ comes the shortest equivalent one.", "The values leave out spin–orbit coupling.", "The remaining notes are on the crystal's structure and ground state.", "The gap in r²SCAN+U may be too narrow, but a U on Mo or W can also open a gap in a crystal that is really a metal.", "The magnetic orders were compared without spin–orbit coupling, which is strong on W, and can change which is lowest.", "r²SCAN+U can choose the wrong magnetic order, or give one to a crystal that really has none."], "caution": "The crystal's structure or ground state is in some doubt; see the notes after the results.", "values": {"has_imaginary_modes": false, "highest_frequency_cm-1": 860, "optical_frequencies_at_gamma_cm-1": [124, 126, 133, 158, 166, 180, 193, 200, 215, 224, 226, 248, 266, 280, 290, 333, 333, 352, 360, 382, 422, 432, 447, 476, 540, 542, 558, 608, 658, 671, 711, 733, 845], "highest_longitudinal_frequency_at_gamma_cm-1": 860, "frequencies_at_zone_boundary_cm-1": {"q = (1/2, 1/2, 1/2)": [65, 95, 117, 121, 130, 143, 156, 175, 181, 185, 194, 212, 237, 256, 259, 297, 299, 314, 329, 349, 352, 379, 392, 427, 439, 471, 486, 498, 569, 585, 601, 657, 691, 709, 806, 836], "q = (1, 0, 0) ≡ (0, 1, 0)": [69, 79, 97, 101, 107, 139, 151, 167, 178, 181, 187, 198, 215, 238, 253, 264, 275, 301, 320, 341, 359, 415, 420, 426, 449, 453, 486, 512, 544, 556, 650, 660, 705, 735, 743, 860], "q = (1, 0, 1/2)": [81, 96, 105, 116, 117, 131, 145, 159, 184, 197, 222, 227, 240, 253, 265, 273, 313, 316, 346, 352, 358, 398, 409, 423, 443, 452, 481, 485, 563, 601, 608, 622, 700, 718, 774, 838], "q = (0, 0, 1/2)": [84, 92, 99, 106, 130, 141, 142, 154, 182, 187, 225, 237, 239, 266, 300, 301, 320, 321, 328, 329, 354, 357, 397, 404, 441, 455, 473, 487, 568, 600, 612, 619, 711, 726, 765, 836], "q = (1/2, 1/2, 0)": [86, 98, 101, 118, 128, 146, 161, 166, 177, 179, 205, 217, 231, 236, 248, 279, 286, 297, 332, 351, 367, 375, 399, 426, 442, 448, 489, 497, 562, 597, 605, 651, 697, 728, 770, 846]}, "dispersion_cm-1": {"(ζ, 0, 0)": {"ζ = 0": [0, 0, 0, 124, 126, 134, 159, 166, 181, 197, 215, 219, 226, 237, 248, 266, 280, 297, 333, 347, 352, 374, 414, 430, 432, 452, 476, 540, 556, 608, 622, 671, 682, 711, 764, 845], "ζ = 1/2*": [80, 86, 112, 127, 129, 143, 156, 164, 176, 187, 204, 216, 225, 244, 254, 266, 287, 297, 332, 352, 364, 377, 405, 429, 441, 451, 480, 498, 561, 593, 608, 672, 677, 731, 770, 844], "ζ = 1": [69, 79, 97, 101, 107, 139, 151, 167, 178, 181, 187, 198, 215, 238, 253, 264, 275, 301, 320, 341, 359, 415, 420, 426, 449, 453, 486, 512, 544, 556, 650, 660, 705, 735, 743, 860]}, "(0, ζ, 0)": {"ζ = 0": [0, 0, 0, 124, 126, 133, 158, 169, 180, 193, 200, 215, 224, 226, 248, 280, 290, 316, 333, 334, 360, 368, 382, 422, 447, 476, 485, 542, 547, 558, 635, 658, 707, 733, 745, 860], "ζ = 1/2*": [41, 48, 73, 116, 124, 131, 149, 170, 171, 182, 200, 209, 225, 234, 249, 274, 279, 314, 317, 340, 361, 388, 399, 426, 450, 463, 487, 530, 543, 557, 643, 659, 706, 735, 744, 860], "ζ = 1": [69, 79, 97, 101, 107, 139, 151, 167, 178, 181, 187, 198, 215, 238, 253, 264, 275, 301, 320, 341, 359, 415, 420, 426, 449, 453, 486, 512, 544, 556, 650, 660, 705, 735, 743, 860]}, "(0, 0, ζ)": {"ζ = 0": [0, 0, 0, 124, 126, 136, 164, 166, 181, 198, 215, 218, 225, 248, 266, 273, 280, 293, 333, 334, 352, 366, 384, 426, 432, 452, 476, 540, 555, 608, 629, 671, 711, 712, 761, 845], "ζ = 1/4*": [58, 64, 98, 118, 137, 142, 150, 161, 170, 194, 218, 232, 245, 255, 259, 283, 303, 305, 328, 337, 351, 370, 381, 423, 435, 454, 472, 509, 573, 590, 618, 652, 710, 720, 767, 841], "ζ = 1/2": [84, 92, 99, 106, 130, 141, 142, 154, 182, 187, 225, 237, 239, 266, 300, 301, 320, 321, 328, 329, 354, 357, 397, 404, 441, 455, 473, 487, 568, 600, 612, 619, 711, 726, 765, 836]}}, "density_of_states": {"bin_width_cm-1": 50, "percent_of_modes": [0, 6, 11, 10, 9, 9, 8, 7, 8, 7, 2, 5, 4, 3, 4, 2, 3, 0]}, "mean_frequency_cm-1": 360, "mean_frequency_by_element_cm-1": {"Y": 185, "W": 178, "O": 449}, "debye_temperature_of_the_mean_frequency_K": 690, "widest_gap_cm-1": 21, "branch_groups": [{"branches": 35, "range_cm-1": [0, 814], "kinetic_energy_percent": {"O": 66, "W": 17, "Y": 17}}, {"branches": 1, "range_cm-1": [835, 860], "kinetic_energy_percent": {"O": 97}}], "zero_point_energy_meV_per_atom": 66.9, "vibrational_free_energy_meV_per_atom": {"50 K": 67, "100 K": 65, "200 K": 56, "298 K": 40, "600 K": -47, "1000 K": -217}, "vibrational_entropy_J_per_K_mol_atoms": {"50 K": 1.2, "100 K": 4.7, "200 K": 12.7, "298 K": 19.5, "600 K": 34.5, "1000 K": 46.6}, "isochoric_heat_capacity_J_per_K_mol_atoms": {"50 K": 2.8, "100 K": 7.9, "200 K": 15.2, "298 K": 19.0, "600 K": 23.1, "1000 K": 24.2}, "isochoric_specific_heat_at_298_K_J_per_g_K": 0.339, "mean_on_site_force_constant_N_per_m": {"Y": 211, "W": 579, "O": 223}, "rms_displacement_along_one_axis_at_298_K_Å": {"Y": 0.065, "W": 0.058, "O": 0.077}, "rms_displacement_along_one_axis_at_0_K_Å": {"Y": 0.035, "W": 0.027, "O": 0.054}, "rms_displacement_by_axis_at_298_K_Å": {"Y": {"a": 0.065, "b": 0.064, "c": 0.067}, "W": {"a": 0.056, "b": 0.062, "c": 0.055}, "O": {"a": 0.077, "b": 0.076, "c": 0.078}}}, "structure": {"cell": {"a": 6.908, "b": 10.954, "c": 5.079, "beta": 130.28}, "sites": [["Y", "2a", 0, 0, 0], ["Y", "2b", 0, 0.2693, 0.5], ["W", "2a", 0, 0.5343, 0], ["W", "2b", 0, 0.7272, 0.5], ["O", "4c", 0.147, 0.8394, 0.417], ["O", "4c", 0.1556, 0.4195, 0.8922], ["O", "4c", 0.235, 0.6654, 0.9513], ["O", "4c", 0.2421, 0.6066, 0.4748]], "relaxed_in": "r²SCAN+U (U = 3 eV on W)", "starting_structure": "a calculated one from the Alexandria database"}, "ground_state": {"method": "r²SCAN+U", "program": "dft", "energy_above_hull_meV_per_atom": 46, "magnetic_order": "antiferromagnetic"}, "notes_on_the_results": {"notes": ["The zone's boundary is listed only where a wave doubles the cell. The softest mode there has 73% of its kinetic energy on W, 16% on O and 10% on Y. O moves furthest.", "The forces are those of its calculated antiferromagnetic order at 0 K.", "The remaining notes are on the crystal's structure and ground state.", "Another structure of this formula, one built by analogy in space group P2/c, lies 42 meV per atom below the crystal."]}, "run_times": {"this_property": ["r²SCAN+U single point, 169 runs (spin-polarised): from 59 s (24 atoms, 180 k-points) to 4.2 min (48 atoms, 90 k-points) on 16 vCPUs (AMD EPYC), summing to 6.2 h.", "PBEsol+U single point, 4 runs (24 atoms, spin-polarised): from 20 s (3×3×3 k-mesh, light settings) to 37 s (45 k-points) on 4 vCPUs (AMD EPYC), summing to 1.9 min.", "PBEsol+U single point (24 atoms, 144 k-points, spin-polarised): 34 s on 16 vCPUs (AMD EPYC).", "PBEsol+U search for the lowest filling of the orbitals, 2 runs (24 atoms, 12 k-points, spin-polarised, light settings): 15 to 70 s each on 4 vCPUs (AMD EPYC).", "PBEsol+U relaxation (24 atoms, 45 k-points, spin-polarised, 10 steps): 37 s on 16 vCPUs (AMD EPYC).", "PBEsol+U single point with band energies, 2 runs (24 atoms, 144 k-points, spin-polarised): 41 s (bands at 49 k-points) and 44 s (bands at 77 k-points) on 16 vCPUs (AMD EPYC).", "PBEsol+U DFPT permittivity and Born charges with their ground state (24 atoms, 60 k-points, further k-points of its own for the field's response, spin-polarised): 71 s on 16 vCPUs (AMD EPYC).", "phonopy, phonon spectrum and thermal properties from given force constants (12 atoms): 9 s on 4 vCPUs (AMD EPYC).", "phonopy, phonon density of states from given force constants (12 atoms): 4 s on 4 vCPUs (AMD EPYC).", "phonopy, phonon dispersion from given force constants (12 atoms): 3 s on 4 vCPUs (AMD EPYC).", "Together these used 100 vCPU-hours."]}}